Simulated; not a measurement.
{"formula": "RbLiHfS3", "space_group": "Cmcm", "property": "point defect", "of": {"defect": "Rb vacancy"}, "method": {"name": "HSE06 supercell at one k-point, with the atoms held where r²SCAN left them after a search in PBEsol, and corrected for its size", "program": "VASP 6.6.1, with our DFT code for the band gap and the permittivities, and pydefect 0.10.1 for the correction", "known_error": "This sort of defect wasn't checked systematically, but donors' levels deeper than 0.1 eV were 0.3 eV from measured ones on average, and anion vacancies' 0.5 eV; it binds localised holes less deeply than our study in r²SCAN, by up to 2 eV in the widest gaps."}, "notes": ["Charges from +1 to −1 were calculated, in a supercell of 60 atoms whose images lie 10.0 Å apart. There, at one mean-value k-point, away from Γ, VASP relaxed five defect structures with PBEsol, and then, with r²SCAN, the best at each charge that the defect held. A relaxation stops, often at its first step in the second functional, once it is predicted to gain under 4 meV more in the first or 8 meV in the second, and that gain is counted. One that runs out of steps may have up to 50 meV left. The size correction (after Kumagai and Oba) uses a static permittivity of 7 to 42 by axis.", "The remaining notes are on the crystal's structure and ground state.", "The gap in r²SCAN is typically 20 to 30% too narrow, by our tests."], "caution": "Some of these results are doubtful; see the notes after them.", "values": {"host_band_gap_eV": 2.51, "stable_charges": [0, -1], "further_charges_may_be_stable": true, "transition_levels": [{"charges": "0/-1", "above_valence_band_eV": 0.01, "below_conduction_band_eV": 2.5, "kind": "shallow acceptor"}]}, "structure": {"cell": {"a": 3.789, "b": 14.504, "c": 9.967}, "sites": [["Rb", "4c", 0, 0.2624, 0.25], ["Li", "4c", 0, 0.5432, 0.25], ["Hf", "4a", 0, 0, 0], ["S", "4c", 0, 0.9517, 0.25], ["S", "8f", 0, 0.3837, 0.5433]], "relaxed_in": "r²SCAN", "starting_structure": "a calculated one, made by putting other elements into a structure from the Materials Project or the Crystallography Open Database and relaxing it with the learned potential PET-OMat"}, "ground_state": {"method": "r²SCAN", "program": "our DFT code", "energy_above_hull_meV_per_atom": 6, "magnetic_order": "none"}, "notes_on_the_results": {"notes": ["VASP then ran HSE06 on two of the defect's structures and on the perfect cell, with the atoms held. Those are the states that were stable in r²SCAN or might become so, and the hybrid hasn't tested any other charge. The valence-band top is the perfect cell's highest level, moved by r²SCAN's step from its k-point to the true top, and the gap of 2.5 eV is HSE06's by our DFT code. These values leave out spin–orbit coupling, which narrows the ground state's gap by 0.02 eV.", "As the Fermi level rises through the gap, the defect's charge goes from 0 to −1. (0/−1) is shallow: no deeper state of its hole was found, and a hydrogen-like model with a calculated band mass of 0.54 free-electron masses binds it by roughly 0.015 eV. No positive state was found to be stable in the gap (but no starting structure put a second hole into the first one's distortion).", "Counting from the valence-band top, the study from r²SCAN's energies, in the same gap, has (0/−1) at 0.27 eV. That study's energy at a charge of 0 isn't plain r²SCAN's, whose self-interaction tends to spread a carrier. The trapped hole's energy is taken from its orbital, as calculated in the same structure without that carrier.", "At a charge of −1, its 8 nearest S (at first 3.33 to 3.51 Å away) move about 0.05 Å outwards, its 2 nearest Li (at first 3.70 Å away) move about 0.05 Å inwards, and its 2 nearest Rb (at first 3.79 Å away) move about 0.35 Å inwards.", "The study in r²SCAN has these doubts, which the hybrid hasn't tested. With the Fermi level at the valence-band top, Li on Rb's site and a distant vacancy of Li together cost 0.8 eV less, so there this vacancy may turn into such a pair.", "A shallow level's depth isn't the hybrid's own, since the model takes its mass and permittivity from the study in r²SCAN. HSE06 often makes so wide a gap too narrow, by a few tenths of an eV or, in the widest, by over 2 eV, so levels may lie further from one edge or both than is given, and one just inside the true gap may be missed.", "Another form of this crystal is 2 meV per atom lower, so this one may be unstable to a distortion that this supercell can't hold."]}, "run_times": {"this_property": ["Our DFT code, r²SCAN single point (12 atoms, 48 k-points): 9 s on 4 vCPUs (AMD EPYC).", "Our DFT code, HSE06 single point with band energies (12 atoms, 48 k-points, bands at 3 k-points): 77 s on 16 vCPUs (AMD EPYC).", "Our DFT code, r²SCAN single point with band energies (12 atoms, 80 k-points, bands at 4 k-points): 11 s on 4 vCPUs (AMD EPYC).", "Our DFT code, r²SCAN DFPT Γ-point phonons, permittivity and Born charges with their ground state (12 atoms, 81 k-points, 375-point k-mesh for the density and further k-points of its own for the field's response): 87 s on 16 vCPUs (AMD EPYC).", "pydefect, finite-size charge corrections, 13 runs: 2 to 3 s each on 4 vCPUs (Intel Xeon), summing to 30 s.", "Its runs, timed or not, include those on the perfect crystal, and the semilocal search for the defect's structures."]}}